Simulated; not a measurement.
{"formula": "Ti2Ga3", "space_group": "P4/m", "property": "surface energy and work function", "of": {"face": "(1 0 0)", "termination": "half a plane of Ga, with Ga at 0.65 Å and Ti at 1.22 Å beneath it as cut"}, "method": {"name": "r²SCAN on a slab", "program": "dft", "known_error": "In our r²SCAN tests, work functions were 0.2 eV too low on average and up to 0.7 (37 faces of 16 crystals), and five elements' mean surface energies within 21% of measurement; compounds' are untested."}, "notes": ["The surface stress is rough: in our test on one face of a metal, it went from 0.8 to 1.9 N/m with the mesh and the thickness.", "The cut leaves half of one plane on each side, and a face that ends in a whole plane can have very different values.", "The cut breaks 28.2 Ga–Ga (2.62 to 2.95 Å), 24.2 Ti–Ga (2.63 to 2.75 Å) and 4.0 Ti–Ti (2.92 Å) bonds per nm², for the two new faces together.", "The slab is bare and stoichiometric. A learned potential (PET-OMat) chose its cut and starting positions, from which r²SCAN relaxed it. A reconstruction may have been missed, and no other thickness was tried."], "caution": "The crystal's structure or ground state is in some doubt; see the notes after the results.", "values": {"surface_energy_J_per_m2": 1.68, "work_function_eV": 4.5, "tensile_surface_stress_averaged_over_directions_N_per_m": 2.4, "outer_atoms_move_out_from_slab_middle_A": {"Ga": -0.02}}, "structure": {"cell": {"a": 6.238, "c": 3.979}, "sites": [["Ti", "4j", 0.1962, 0.3728, 0], ["Ga", "1a", 0, 0, 0], ["Ga", "1d", 0.5, 0.5, 0.5], ["Ga", "4k", 0.1042, 0.6826, 0.5]], "relaxed_in": "r²SCAN", "starting_structure": "a measured one from the Crystallography Open Database", "slab": {"atoms": 60, "thickness_A": 18.7, "surface_cell": {"a": 3.98, "b": 12.48, "gamma": 90.0}}}, "ground_state": {"method": "r²SCAN", "program": "dft", "energy_above_hull_meV_per_atom": 0, "magnetic_order": "none"}, "notes_on_the_results": {"notes": ["Another cut of this face gives 1.67 J/m², as the mean of its two sides.", "The remaining notes are on the crystal's structure and ground state.", "Learned potentials relaxed some other structures of this formula and put them higher, and DFT didn't calculate them, so one may still be lower."]}, "run_times": {"this_property": ["The learned potential PET-OMat, first guess at the structure, which DFT may not use (10 atoms): 9 s on 4 vCPUs (Intel Xeon).", "The learned potential PET-OMat, screening and relaxations of candidate slabs, 3 runs (at most 112 atoms): from 52 s (1 face) to 3.3 min (14 faces) on 16 vCPUs (AMD EPYC), summing to 5.1 min.", "r²SCAN relaxation in a fixed cell, 5 runs (cell with vacuum): from 56 s (50 atoms, 20 k-points, 5 steps) to 2.4 min (60 atoms, 25 k-points, 6 steps) on 16 vCPUs, summing to 7.0 min.", "r²SCAN single point (50 atoms, 48 k-points, cell with vacuum): 5 s on one H100 GPU.", "r²SCAN single point, 4 runs: from 51 s (10 atoms, 1,470 k-points) to 2.5 min (30 atoms, 98 k-points, cell with vacuum) on 4 vCPUs (Intel Xeon), summing to 7.7 min.", "r²SCAN single point, 5 runs: from 33 s (10 atoms, 1,386 k-points) to 2.1 min (60 atoms, 49 k-points, cell with vacuum) on 16 vCPUs (AMD EPYC), summing to 6.1 min.", "Together these used 5.4 vCPU-hours and 5 s of an H100.", "These runs were for 5 cuts of its faces together."]}}